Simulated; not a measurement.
{"formula": "Mo4O4(PO4)5", "space_group": "Cc", "property": "orbital make-up of the electronic states", "method": {"name": "r²SCAN+U (U = 2.7 eV on Mo), with Löwdin's projections of the states", "program": "our DFT code", "known_error": "In our tests on eleven compounds of Cr to Ni, VASP's U, which acts on other orbitals than our DFT code's, gave the d states 1 to 9 points more of the valence edge, in one made the lowest empty state another band's, and moved the d states' centre up by up to 0.4 eV and the anion's p down by up to 0.6 in the five where those were compared, while another choice of orbitals often changes a share by 10 to 60% of itself."}, "notes": ["Our DFT code projects the states on free atoms' orbitals, made orthogonal by Löwdin's method, and our own script averages over energy, so counts and shares are approximate.", "A shell's centre is the mean energy of the middle 80% of its filled states, over all its element's atoms, and its marks are the means around their 10% and 90% points. Its count includes its share of the bonds, so a formally empty shell has one too.", "What a shell has below the lowest energy that is counted, as in the 2s bands of N, O and F, is left out, so its count can be short.", "Energies are from the valence-band top, and states are counted down to −12 eV. A shell may have gaps between its marks, so its centre is a mean and needn't be a level. Weight in a distant band can pull a mark far out, and the centre too.", "The U lowers the filled states of the shell that it acts on and raises the empty ones, so these figures depend on its size.", "The shares of the highest filled and the lowest empty state are means over any states that are degenerate with them. Those within 0.3 eV can differ, since a flatter band nearby can outweigh that state.", "The rest of the states lies in shells that aren't named, such as most elements' outer s, or in no orbital, as between the atoms. Most metals' empty p shells aren't projected on, so their neighbours' counts and shares take in part of that weight.", "The remaining notes are on the crystal's structure and ground state.", "The gap in r²SCAN+U may be too narrow, but a U on Mo or W can also open a gap in a crystal that is really a metal.", "r²SCAN+U can choose the wrong magnetic order, or give one to a crystal that really has none.", "A U can give moments to a compound with one d electron that really has none, as it does the metal SrVO₃, and VO₂, whose ions really pair."], "caution": "The crystal's structure or ground state is in some doubt; see the notes after the results.", "structure": {"cell": {"a": 17.475, "b": 8.352, "c": 15.016, "beta": 119.52}, "sites": [["Mo", "4a", 0, 0.1854, 0], ["Mo", "4a", 0.0597, 0.3045, 0.3285], ["Mo", "4a", 0.2611, 0.3054, 0.8045], ["Mo", "4a", 0.3165, 0.1917, 0.1299], ["P", "4a", 0.1456, 0.3251, 0.9171], ["P", "4a", 0.1588, 0.0988, 0.5653], ["P", "4a", 0.1723, 0.3287, 0.2149], ["P", "4a", 0.4054, 0.0081, 0.8544], ["P", "4a", 0.4128, 0.4883, 0.7745], ["O", "4a", -0.002, 0.0955, 0.2936], ["O", "4a", 0.0676, 0.249, 0.9158], ["O", "4a", 0.0786, 0.0061, 0.0462], ["O", "4a", 0.0906, 0.3107, 0.1066], ["O", "4a", 0.128, 0.4941, 0.3906], ["O", "4a", 0.1354, 0.1962, 0.4705], ["O", "4a", 0.1475, 0.2452, 0.2913], ["O", "4a", 0.1704, 0.2394, 0.8456], ["O", "4a", 0.1816, 0.4939, 0.7375], ["O", "4a", 0.1848, 0.196, 0.6598], ["O", "4a", 0.2265, 0.3253, 0.0281], ["O", "4a", 0.2346, 0.0169, 0.0819], ["O", "4a", 0.2515, 0.2501, 0.2206], ["O", "4a", 0.3232, 0.0872, 0.8413], ["O", "4a", 0.3283, 0.3861, 0.9177], ["O", "4a", 0.3392, 0.3683, 0.742], ["O", "4a", 0.3682, 0.1378, 0.0672], ["O", "4a", 0.39, 0.0755, 0.255], ["O", "4a", 0.3891, 0.3817, 0.1922], ["O", "4a", 0.4284, 0.4271, 0.3733], ["O", "4a", 0.4337, 0.1208, 0.4383], ["O", "4a", 0.4447, 0.3645, 0.5596], ["O", "4a", 0.4819, 0.1266, 0.8849], ["O", "4a", 0.4919, 0.1164, 0.7146]], "relaxed_in": "r²SCAN+U (U = 2.7 eV on Mo)", "starting_structure": "a calculated one from the Materials Project"}, "values": {"filled_shells": {"Mo 4d": {"electrons_per_atom": 3.4, "centre_eV": -5.37, "lower_mark_eV": -8.6, "upper_mark_eV": -2.6}, "P 3p": {"electrons_per_atom": 1.0, "centre_eV": -6.31, "lower_mark_eV": -8.2, "upper_mark_eV": -3.2}, "O 2p": {"electrons_per_atom": 4.9, "centre_eV": -4.0, "lower_mark_eV": -7.7, "upper_mark_eV": -1.7}}, "shares_within_0.3_eV_of_the_valence_band_top_percent": {"Mo 4d": 50, "O 2p": 45, "P 3p": 2, "the rest": 3}, "shares_within_0.3_eV_of_the_conduction_band_bottom_percent": {"Mo 4d": 65, "O 2p": 28, "P 3p": 3, "the rest": 5}, "shares_of_the_highest_filled_state_percent": {"O 2p": 48, "Mo 4d": 47, "P 3p": 2, "the rest": 3}, "shares_of_the_lowest_empty_state_percent": {"Mo 4d": 65, "O 2p": 27, "P 3p": 3, "the rest": 5}, "other_spins_edge_below_the_valence_band_top_eV": 1.22, "other_spins_edge_above_the_conduction_band_bottom_eV": 0.03, "top_and_bottom_have_opposite_spins": false}, "ground_state": {"method": "r²SCAN+U", "program": "our DFT code", "energy_above_hull_meV_per_atom": 5, "magnetic_order": "ferromagnetic", "kind_of_order_is_decided_in_this_method": false}, "notes_on_the_results": {"notes": ["The remaining notes are on the crystal's structure and ground state.", "The magnetic order is undecided, since the lowest states are too close to rank with confidence. The spins lie 8.2 Å or more apart and hardly couple, so they would be paramagnetic at all but the lowest temperatures.", "The electrons with a U may settle in several states, and this is the lowest that a search found in this cell."]}, "run_times": {"this_property": ["Our DFT code, r²SCAN+U single point with density of states (66 atoms, 4×4×4 k-mesh, 8×8×8 k-mesh for the density of states, spin-polarised): 38 min on 16 vCPUs (AMD EPYC)."]}}